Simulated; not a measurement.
{"formula": "La4Bi2S9", "space_group": "Pnma", "property": "point defect", "of": {"defect": "interstitial La"}, "method": {"name": "r²SCAN+rVV10 supercell at one k-point, searched from several starting structures in PBEsol, corrected for its size, and set against HSE06's band edges", "program": "VASP 6.6.1, with our DFT code for the band edges and the permittivity, and pydefect 0.10.1 for the correction"}, "notes": ["Charges from +3 to +1 were calculated, in a supercell of 180 atoms whose images lie 12.1 Å apart. There, at one mean-value k-point, away from Γ, VASP relaxed six defect structures with PBEsol, and then, with r²SCAN+rVV10, the best at each charge that the defect held. A relaxation stops, often at its first step in the second functional, once it is predicted to gain under 4 meV more in the first or 8 meV in the second, and that gain is counted. One that runs out of steps may have up to 50 meV left. The size correction (after Kumagai and Oba) uses a static permittivity of 23 to 30 by axis.", "Only its likeliest places were calculated, so a lower one may have been missed. Only the nearest neighbours are listed, so longer bonds may be left out."], "caution": "The crystal's structure or ground state is in some doubt; see the notes after the results.", "structure": {"cell": {"a": 28.467, "b": 4.025, "c": 12.907}, "sites": [["La", "4c", 0.0509, 0.25, 0.2444], ["La", "4c", 0.1866, 0.25, 0.1124], ["La", "4c", 0.3075, 0.25, 0.9319], ["La", "4c", 0.3206, 0.25, 0.2674], ["Bi", "4c", 0.0606, 0.25, 0.5742], ["Bi", "4c", 0.4344, 0.25, 0.4445], ["S", "4c", 0.1341, 0.25, 0.9013], ["S", "4c", 0.1453, 0.25, 0.322], ["S", "4c", 0.1574, 0.25, 0.598], ["S", "4c", 0.2558, 0.25, 0.7358], ["S", "4c", 0.2687, 0.25, 0.469], ["S", "4c", 0.3881, 0.25, 0.6286], ["S", "4c", 0.4396, 0.25, 0.2115], ["S", "4c", 0.4602, 0.25, 0.9049], ["S", "4c", 0.4987, 0.25, 0.6119]], "relaxed_in": "r²SCAN+rVV10", "starting_structure": "a calculated one from the Materials Project"}, "values": {"host_band_gap_eV": 1.71, "stable_charges": [3, 2, 1, 0], "further_charges_may_be_stable": true, "transition_levels": [{"charges": "+3/+2", "above_valence_band_eV": 1.56, "below_conduction_band_eV": 0.15, "kind": "shallow donor"}, {"charges": "+2/+1", "above_valence_band_eV": 1.64, "below_conduction_band_eV": 0.07, "kind": "shallow donor"}, {"charges": "+1/0", "above_valence_band_eV": 1.69, "below_conduction_band_eV": 0.02, "kind": "shallow donor"}], "formation_energy_with_fermi_level_at_valence_band_top_eV": {"+3": 0.13, "+2": 1.69, "+1": 3.33, "0": 5.01}, "formation_energy_with_fermi_level_in_mid_gap_eV": 2.69, "growth_for_these_energies": {"favours_the_defect": "most", "chemical_potentials_from_elements_at_0_K_eV": {"La": -5.16}, "in_equilibrium_with": ["the phases into which the crystal would decompose, in its place", "elemental Bi", "solid La₂S₃ from the Materials Project", "solid LaBiS₃ (structure by analogy)"]}, "opposite_growth": {"chemical_potentials_from_elements_at_0_K_eV": {"La": -5.72}, "in_equilibrium_with": ["the phases into which the crystal would decompose, in its place", "solid La₂S₃ from the Materials Project", "solid LaS₂ from the Materials Project"], "adds_to_formation_energy_eV": 0.56}}, "ground_state": {"method": "r²SCAN+rVV10", "program": "our DFT code", "energy_above_hull_meV_per_atom": 13, "magnetic_order": "none"}, "notes_on_the_results": {"notes": ["Aligned by the mean electrostatic potential, HSE06's valence-band top lies 0.32 eV below r²SCAN+rVV10's, and its conduction-band bottom 0.12 eV above r²SCAN+rVV10's, whose gap is 1.27 eV with the supercell's settings. These values leave out spin–orbit coupling, which narrows the ground state's gap by 0.03 eV. Unless it is said below, a deep level stays put while those edges move, so its depth changes by that edge's shift.", "The level (+3/+2) is shallow: no deeper state of its electron was found by a search that began in PBEsol, and a hydrogen-like model with a calculated band mass of 0.86 free-electron masses binds it by roughly 0.15 eV. The level (+2/+1) is shallow: no deeper state of its electron was found by a search that began in PBEsol, and a hydrogen-like model with a calculated band mass of 0.86 free-electron masses binds it by roughly 0.068 eV. The level (+1/0) is shallow: no supercell had that charge, and a hydrogen-like model with a calculated band mass of 0.86 free-electron masses binds it by roughly 0.017 eV.", "At a charge of +3, it has 6 S at 2.72 to 3.12 Å, 2 Bi at 3.21 Å and 1 La at 3.24 Å, and one La atom has moved 0.9 Å away from it.", "These energies put the crystal 13 meV per atom above its competing phases of other formulas, which is within the functional's error, so it is taken as level with them, which narrows the chemical potentials' range or fixes them. From its element at 0 K, whatever else that would form, it costs 5.16 eV less.", "Where La has a partly filled d or f shell, its levels are less sure, since r²SCAN misplaces such a shell. Much of the conduction-band bottom lies on La, whose 4f levels r²SCAN+rVV10 misplaces, so the defect's levels are less sure than usual. No run was made at a charge of 0, so a deeper state there isn't ruled out. No run was made at a negative charge, since the search stops where PBEsol shows no level of the defect's own for more electrons, so such a state isn't ruled out.", "The remaining notes are on the crystal's structure and ground state.", "Spin–orbit coupling narrows the gap in r²SCAN+rVV10 little, if at all. In our tests on such compounds of Pb, Bi or Po, that gap was typically 20 to 30% narrower than HSE06's, which may itself be too wide."], "on_the_method": {"known_error": "This sort of defect wasn't checked systematically, but donors' levels deeper than 0.1 eV were 0.4 eV from measured ones on average, and anion vacancies' 0.6 eV; formation energies were 0.5 eV off for Schottky and Frenkel pairs, nearly all in halides, and a like calculation of neutral oxygen vacancies was 0.8 eV off."}}, "run_times": {"this_property": ["Our DFT code, r²SCAN single point, 2 runs (60 atoms): 23 s (10 k-points) and 47 s (28 k-points) on 16 vCPUs (AMD EPYC).", "Our DFT code, r²SCAN single point with band energies, 2 runs (60 atoms, 10 k-points): 35 s (bands at 9 k-points) and 99 s (bands at 40 k-points) on 16 vCPUs (AMD EPYC).", "Our DFT code, HSE06 single point (60 atoms, 6 k-points): 12 min on 32 vCPUs (AMD EPYC).", "Our DFT code, r²SCAN single point with band energies (60 atoms, 21 k-points, bands at 4 k-points): 21 s on 16 vCPUs (AMD EPYC).", "Our DFT code, r²SCAN DFPT Γ-point phonons, permittivity and Born charges with their ground state (60 atoms, 16 k-points, further k-points of its own for the field's response): 15 min on 16 vCPUs (AMD EPYC).", "pydefect, finite-size charge corrections, 8 runs: 3 to 4 s each on 4 vCPUs (AMD EPYC), summing to 25 s.", "Its runs, timed or not, include those on the perfect crystal, and any on an element, but not those behind its hull of competing phases."]}}